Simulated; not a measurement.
{"formula": "ScRh", "space_group": "Pm-3m", "property": "surface energy and work function", "of": {"face": "(1 1 0)", "termination": "ScRh, with ScRh at 2.27 Å beneath it as cut"}, "method": {"name": "r²SCAN on a slab", "program": "dft", "known_error": "In our r²SCAN tests, work functions were 0.2 eV too low on average and up to 0.7 (37 faces of 16 crystals), and five elements' mean surface energies within 21% of measurement; compounds' are untested."}, "notes": ["The surface stress is rough: in our test on one face of a metal, it went from 0.8 to 1.9 N/m with the mesh and the thickness.", "The cut breaks 27.4 Sc–Rh (2.78 Å), 13.7 Rh–Rh (3.21 Å) and 13.7 Sc–Sc (3.21 Å) bonds per nm², for the two new faces together.", "The slab is bare and stoichiometric. A learned potential (PET-OMat) chose its cut and starting positions, from which r²SCAN relaxed it. A reconstruction may have been missed, and no other thickness was tried."], "values": {"surface_energy_J_per_m2": 1.83, "work_function_eV": 3.98, "tensile_surface_stress_averaged_over_directions_N_per_m": 2.3, "outer_atoms_move_out_from_slab_middle_A": {"Rh": -0.17, "Sc": 0.05}}, "structure": {"cell": {"a": 3.21}, "sites": [["Sc", "1a", 0, 0, 0], ["Rh", "1b", 0.5, 0.5, 0.5]], "relaxed_in": "r²SCAN", "starting_structure": "a measured one from the Crystallography Open Database", "slab": {"atoms": 14, "thickness_A": 15.9, "surface_cell": {"a": 3.21, "b": 4.54, "gamma": 90.0}}}, "ground_state": {"method": "r²SCAN", "program": "dft", "energy_above_hull_meV_per_atom": 0, "magnetic_order": "none"}, "run_times": {"this_property": ["The learned potential PET-OMat, first guess at the structure, which DFT may not use (2 atoms): 9 s on 4 vCPUs (AMD EPYC).", "The learned potential PET-OMat, screening and relaxations of candidate slabs, 3 runs (at most 112 atoms): from 17 s (1 face) to 34 s (7 faces) on 16 vCPUs, summing to 70 s.", "r²SCAN relaxation in a fixed cell, 6 runs (cell with vacuum): from 14 s (10 atoms, 144 k-points, 4 steps) to 36 s (32 atoms, 40 k-points, 5 steps) on 16 vCPUs (AMD EPYC), summing to 2.0 min.", "r²SCAN single point, 4 runs (cell with vacuum): from 17 s (20 atoms, 144 k-points) to 38 s (32 atoms, 84 k-points) on 16 vCPUs (AMD EPYC), summing to 92 s.", "r²SCAN single point, 7 runs: from 10 s (2 atoms, 6,069 k-points) to 46 s (16 atoms, 144 k-points, cell with vacuum) on 4 vCPUs (AMD EPYC), summing to 3.0 min.", "Together these used 88 vCPU-minutes.", "These runs were for 6 cuts of its faces together."]}}